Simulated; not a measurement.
{"formula": "LaCu3Fe4O12", "space_group": "Im-3", "property": "relaxed structure and formation energy", "method": {"name": "r²SCAN+U (U = 2.5 eV on Fe)", "program": "dft", "known_error": "On oxides and halides with a U in our tests, it missed measured formation enthalpies by 0.03 eV per atom and volumes by 1% on average. Its competing phases and elements may have used any of our builds. Put on one zero, their energies agreed within 0.13 meV per atom in nine of ten, but about one magnetic run in fifty ended in another state."}, "notes": ["A learned potential took the relaxation's first steps, and DFT finished it. No distortion of lower symmetry was looked for, except any that an order of spins or orbitals brings, so the crystal may be unstable against one.", "The hull is built from a list of measured and predicted phases of these elements, in the same method. Most of those were relaxed by a learned potential and then loosely by DFT, which in a few left the potential's cell as it was.", "The energies of the metals with a U, and of O₂, F₂ and Cl₂, each have a shift that is fitted to measured formation enthalpies.", "The measured crystal that matches it was made under high pressure, and may be only metastable at normal pressure.", "The formation energy is relative to double hcp La, fcc Cu, Fe's fitted energy and O₂'s fitted energy.", "Our list of phases has no other structure of this formula, so none was compared.", "r²SCAN binds monovalent Cu in oxides too weakly against divalent Cu and the metal, by about 0.1 eV for each Cu atom in our test against measurement. So it makes Cu₂O unstable against CuO and Cu, though the real one is stable.", "Its gap is called direct or indirect in the zone of the magnetic cell, which is twice as large as the crystal's primitive cell and folds its bands.", "In our tests on oxides, the gap in r²SCAN with a U missed measured ones by 0.5 eV on average, and was about as often too wide as too narrow.", "r²SCAN+U can choose the wrong magnetic order, or give one to a crystal that really has none."], "values": {"formation_energy_eV_per_atom": -1.623, "energy_above_hull_meV_per_atom": 0, "band_gap_eV": 1.04, "gap_is_direct": true, "least_direct_gap_eV": 1.04, "density_g_per_cm3": 6.04, "volume_Å3_per_atom": 10.23, "magnetic_order": "antiferromagnetic", "kind_of_order_is_decided_in_this_method": true, "net_moment_μB_per_formula_unit": 0.0, "dimensions_of_bonding": 3, "is_polar": false, "nearest_neighbours_Å": {"Cu–O": 1.86, "Fe–O": 2.01, "La–O": 2.64}, "neighbours": {"La": "12 O at 2.64 Å [LaO₁₂ icosahedron]", "Cu": "4 O at 1.86 Å [CuO₄ square, angles 84 to 96°]", "Fe": "6 O at 2.01 Å [FeO₆ octahedron]", "O": "1 Cu at 1.86 Å, 2 Fe at 2.01 Å and 1 La at 2.64 Å"}, "shortest_distances_of_other_pairs_Å": {"La–Fe": 3.22, "Cu–Fe": 3.22, "La–Cu": 3.71, "Cu–Cu": 3.71, "Fe–Fe": 3.71}, "lowest_mixture_of_other_formulas": [{"formula": "Fe2O3", "space_group": "R-3c", "share_of_atoms": 0.462, "formation_energy_eV_per_atom": -1.703, "structure_is_from": "the Materials Project"}, {"formula": "LaCu7O12", "space_group": "Im-3", "share_of_atoms": 0.385, "formation_energy_eV_per_atom": -1.125, "structure_is_by_analogy": true}, {"formula": "La2CuFeO6", "space_group": "P2_1/c", "share_of_atoms": 0.154, "formation_energy_eV_per_atom": -2.605, "structure_is_by_analogy": true}], "energy_above_that_mixture_meV_per_atom": -3}, "measured": ["Measured at 300 K: a = 7.429 Å (Yamada et al., Inorganic Chemistry, 2013; COD 4336922). That crystal was made under high pressure. The relaxed volume is 0.2% smaller. In the measured cell, the relaxed fractional coordinates put every atom within 0.03 Å of its measured place.", "The measured magnetic order of its Fe atoms is antiferromagnetic, from the magnetic susceptibility (quoted by Lee et al., arXiv:0904.4809, 2009).", "The measured Néel temperature of its Fe atoms is 393 K, together with a charge transfer between Cu and Fe (quoted by Etani et al., Journal of the American Chemical Society, 2013).", "A real order can be non-collinear, or repeat over a longer distance than any of the few arrangements that are calculated.", "Measured: volume 10.25 Å³/atom (300 K, diffraction).", "Measured: volume 10.21 Å³/atom (100 K, diffraction)."], "structure": {"cell": {"a": 7.425}, "sites": [["La", "2a", 0, 0, 0], ["Cu", "6b", 0, 0.5, 0.5], ["Fe", "8c", 0.25, 0.25, 0.25], ["O", "24g", 0, 0.1673, 0.313]], "relaxed_in": "r²SCAN+U (U = 2.5 eV on Fe)", "before_relaxation": {"source": "a measured one from the Crystallography Open Database", "space_group": "Im-3", "cell": {"a": 7.429}, "sites": [["La", "2a", 0, 0, 0], ["Cu", "6b", 0, 0.5, 0.5], ["Fe", "8c", 0.25, 0.25, 0.25], ["O", "24g", 0, 0.1701, 0.3109]]}}, "notes_on_the_results": {"notes": ["Through its 12 O, La shares faces with 8 Fe, and edges with 6 Cu. Through its 4 O, Cu shares edges with 2 La, and corners with 8 Fe. Through its 6 O, Fe shares faces with 2 La, and corners with 6 Cu and 6 Fe (Fe–O–Fe 135°).", "The relaxed crystal is itself among the listed phases, one from the Materials Project, and the Materials Project or the COD lists a sample in its space group.", "Occupations of the d shells' natural orbitals, out of 1 for each spin, with U = 2.5 eV on Fe: Fe, majority 0.99 × 3, 0.98 × 2 and minority 0.27 × 2, 0.12, 0.08 × 2."]}, "run_times": {"relaxation_and_ground_state": ["r²SCAN+U single point, 7 runs (20 atoms): from 9 s (5×5×5 k-mesh, light settings) to 15 s (6×6×6 k-mesh, spin-polarised, light settings) on 4 vCPUs (AMD EPYC), summing to 86 s.", "r²SCAN+U single point, 8 runs (spin-polarised): from 11 s (20 atoms, 5×5×5 k-mesh, light settings) to 35 s (40 atoms, 5×5×5 k-mesh) on 16 vCPUs, summing to 3.2 min.", "r²SCAN+U search for the lowest filling of the orbitals (20 atoms, 3×3×3 k-mesh, spin-polarised, light settings): 33 s on 4 vCPUs (AMD EPYC).", "r²SCAN+U relaxation, 2 runs (spin-polarised, 5 steps): 12 s (20 atoms, 6×6×6 k-mesh) and 22 s (40 atoms, 3×3×3 k-mesh) on 16 vCPUs.", "r²SCAN+U single point with band energies, 2 runs (40 atoms, 5×5×5 k-mesh, spin-polarised): 21 s (bands at 9 k-points) and 24 s (bands at 17 k-points) on 16 vCPUs (AMD EPYC).", "Together these used 80 vCPU-minutes."]}}